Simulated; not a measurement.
{"formula": "RbLaZnSe3", "space_group": "Cmcm", "property": "band gap", "method": {"name": "HSE06, without phonons or spin–orbit coupling, but for the values that name the coupling", "program": "dft", "known_error": "In our tests on 150 semiconductors to which it gave 1 to 4 eV, HSE06 missed the measured gap by 0.3 eV on average, and was up to about 1 eV too narrow in ionic ones."}, "notes": ["In our tests on 16 gaps under 4 eV, HSE06 with the coupling was 0.2 eV narrower than measured on average, and it can be 1 eV narrower in an ionic crystal."], "values": {"band_gap_eV": 3.0, "gap_type": "direct", "valence_top_at": "Γ", "conduction_bottom_at": "Γ", "least_direct_gap_eV": 3.0, "band_gap_with_spin_orbit_eV": 2.92}, "structure": {"cell": {"a": 4.295, "b": 14.832, "c": 11.448}, "sites": [["Rb", "4c", 0, 0.2574, 0.25], ["La", "4a", 0, 0, 0], ["Zn", "4c", 0, 0.5405, 0.25], ["Se", "4c", 0, 0.9403, 0.25], ["Se", "8f", 0, 0.3708, 0.5719]], "relaxed_in": "r²SCAN+rVV10", "starting_structure": "a calculated one from the Alexandria database"}, "ground_state": {"method": "r²SCAN+rVV10", "program": "dft", "energy_above_hull_meV_per_atom": 15, "band_gap_eV": 2.5, "magnetic_order": "none"}, "notes_on_the_results": {"notes": ["The gap with spin–orbit coupling is HSE06's, less the 0.08 eV that the coupling takes from the gap in r²SCAN on this structure."]}, "run_times": {"this_property": ["HSE06 single point with band energies (12 atoms, 24 k-points, bands at 4 k-points): 29 s on 16 vCPUs (AMD EPYC).", "r²SCAN single point, 2 runs (12 atoms): 9 s (24 k-points) and 17 s (120 k-points) on 4 vCPUs (AMD EPYC).", "r²SCAN single point with band energies (12 atoms, 24 k-points, bands at 56 k-points): 8 s on 16 vCPUs (AMD EPYC).", "r²SCAN single point with band energies (12 atoms, 24 k-points, bands at 4 k-points): 11 s on 4 vCPUs (AMD EPYC).", "r²SCAN+SOC single point with band energies (12 atoms, 24 k-points, with a search for the band edges over many further k-points): 23 s on 16 vCPUs (AMD EPYC).", "Together these used 18 vCPU-minutes.", "Of these, the runs added for a study of the band edges with spin–orbit coupling (methods run: r²SCAN, r²SCAN+SOC) used 11 vCPU-minutes.", "A calculation may also rest on runs that weren't added for it."]}}